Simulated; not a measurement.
{"formula": "TaMoFe", "space_group": "P4/nmm", "property": "magnetic ground state among collinear orders", "method": {"name": "r²SCAN", "program": "dft", "known_error": "On metals of V to Ni other than oxides and halides in our tests, it told rightly whether a magnet has a net moment or is an antiferromagnet in 82 of 96, made strong magnets' net moments 14% too large on average, and gave moments to 13 of 22 that have no magnetic order. Its competing phases and elements may have used any of our builds. Put on one zero, their energies agreed within 0.13 meV per atom in nine of ten, but about one magnetic run in fifty ended in another state."}, "notes": ["The moments are spins alone, and a site's is that within a sphere whose radius is about 0.4 of its atom's shortest bond.", "The values with spin–orbit coupling rest on a further run, with no atom moved and the spins started along c. All the others leave it out.", "r²SCAN puts the magnetic metals Cr, Fe and Co too low in energy beside many of their compounds, so one that has been made can seem unstable, most of all where that element is among its competing phases.", "Plain r²SCAN's moments in the antiferromagnetic metals that we tested were about right where the measured ones are large, but 1 to 2 μB too high where those are about 2 μB or less. Plain r²SCAN also gives moments, small or large, to many metals that have no magnetic order."], "caution": "Some of these results are doubtful; see the notes after them.", "structure": {"origin_choice": 2, "cell": {"a": 3.136, "c": 9.17}, "sites": [["Ta", "2c", 0.25, 0.25, 0.2322], ["Mo", "2c", 0.25, 0.25, 0.583], ["Fe", "2c", 0.25, 0.25, 0.9266]], "relaxed_in": "r²SCAN", "starting_structure": "a calculated one from the Alexandria database"}, "values": {"magnetic_order": "antiferromagnetic", "kind_of_order_is_decided_in_this_method": true, "net_moment_μB_per_formula_unit": 0.0, "site_moments_μB": {"Ta": [0.3, -0.3], "Mo": [0.03, -0.03], "Fe": [2.39, -2.39]}, "with_spin_orbit": {"sizes_of_spin_moments_μB": {"Ta": 0.29, "Fe": 2.39}}, "without_it_on_the_same_k_points": {"sizes_of_spin_moments_μB": {"Ta": 0.3, "Fe": 2.39}}, "list_of_orders": [{"order": "the ground state's order (spins opposed in none of the Fe–Fe pairs at 2.59 Å, none at 3.14 Å and all at 8.14 Å)", "energy_meV_per_magnetic_atom": -10.2}, {"order": "parallel spins", "energy_meV_per_magnetic_atom": 0}, {"order": "spins opposed in 1/4 of the Fe–Fe pairs at 2.59 Å, half at 3.14 Å and 1/4 at 8.14 Å", "energy_meV_per_magnetic_atom": 193}, {"order": "spins opposed in half of the Fe–Fe pairs at 2.59 Å, half at 3.14 Å and half at 8.14 Å", "energy_meV_per_magnetic_atom": 283}, {"order": "spins opposed in all of the Fe–Fe pairs at 2.59 Å, none at 3.14 Å and all at 8.14 Å", "energy_meV_per_magnetic_atom": 393}]}, "ground_state": {"method": "r²SCAN", "program": "dft", "energy_above_hull_meV_per_atom": 56}, "notes_on_the_results": {"notes": ["By their coarse meshes of k-points, the list's energies can be several meV off.", "Spins are parallel out to 8.11 Å, and opposed in all of the Fe–Fe pairs at 8.13 Å and in none at 8.87 Å. The spins form (001) layers 1.4 to 7.8 Å apart, two up and two down.", "This is the lowest state found from ten collinear starts. The list's distances and energies, per Fe, are from rougher runs with fewer k-points, on the structure relaxed from parallel spins. With the two compared states relaxed and with the full k-points, this state lies 6.2 meV per Fe below parallel spins. The list leaves out further states, from +377 up."]}}